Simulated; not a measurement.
{"fragment": "CH3C(CH2)(CH3)NH2", "formula": "C4H10N", "face": "Ni(111)", "about": "Part of a network of reactions for the thermal atomic layer deposition of Ni on itself. The slab was cut from the crystal at rev-vdW-DF2's lattice (a = 3.497 Å), and is 6.1 Å thick, with its lowest 50% of atoms held. It's a magnet in rev-vdW-DF2, with up to 0.7 μB on an atom, and the learned potentials that proposed its structures take no spin. In rev-vdW-DF2's tests of this slab with Cl, CO and an adatom, a finer k-mesh than the energies' moved an energy of adsorption by up to 0.01 eV (0.8%), a wider cell (where the site was the same) by 0.007 eV (0.4%), and more held layers by 0.01 eV (0.6%), where the percentages are of those energies' mean size. r²SCAN+rVV10 makes the clean slab a stronger magnet than rev-vdW-DF2 does (0.81 μB an atom against 0.65), and can stand apart on it: counted from CH₄ and H₂, it puts a C atom 0.48 eV higher, against at most 0.13 on the pure metals without spin.", "method": "Plane-wave PAW DFT. rev-vdW-DF2 made the structures and vibrations, from starts that learned potentials proposed, and r²SCAN+rVV10, optB88-vdW and RPBE are single points on those structures. optB88-vdW is close kin to rev-vdW-DF2, so their agreement shows little, and RPBE has no dispersion, so it binds large fragments too weakly. A star marks what is adsorbed. Each fragment is alone in its cell on a clean face, where a film that grows is crowded and rough. Energies are electronic, with no zero-point energy unless they say so. The slab is Ni64, with its lowest 32 atoms held, in a cell of 0.85 nm² by 25 Å, with a dipole correction. Its k-mesh is 2×2 shifted for structures and 3×3 shifted for energies, which are extrapolated from a Gaussian smearing of 0.2 eV. Each energy had a search for lower electronic states. rev-vdW-DF2's also tested for a magnet, and the other methods have spin only where it found one. Free molecules and solids were relaxed in rev-vdW-DF2 too, in cells and meshes of their own, and each method has one cutoff for them and the slab. Atoms count as bonded within 1.22 times the sum of their covalent radii plus 0.1 Å, and hollows of different stacking aren't told apart. Wavenumbers are with the slab held still, so by the reduced mass the stretch of a bond to one of its atoms is too low, by up to about half where that atom is much the lighter.", "search": "The learned potential PET-MAD relaxed 112 starts, which were made by docking it at random sites. It then tried 96 changes to the lowest. Another learned potential relaxed 144 more starts. DFT relaxed 3 of the proposed structures.", "known_errors": ["Against 9 binding energies of H, O and small molecules on Ru, Rh and Ir, derived from measurements, the mean absolute error was 0.33 eV (29% of the mean size) in rev-vdW-DF2, 0.49 (43%) in r²SCAN+rVV10, 0.33 (29%) in optB88-vdW and 0.29 (25%) in RPBE. In rev-vdW-DF2, all of them were too strong. RPBE's error is mostly that of NH₃ and two alkanes, which it binds too weakly or not at all. In rev-vdW-DF2, 7 differences between them of over 0.2 eV (0.61 on average) were 25% off, and 100% had the right sign. So rev-vdW-DF2 missed our pass mark (0.2 eV and 25%, with differences under 50% off and 85% right in sign). Trends between faces are barely tested. No measured case had a halogen, a precursor or a large ligand, or was on Mo or a compound.", "A random 75 early fragments were searched again, about three times as hard and from another seed. In rev-vdW-DF2 that found a state over 0.1 eV lower (3% of a mean formation energy) in 6 of them, by at most 0.8 eV. The larger ones among them had had about 50 to 65 starts on PET-MAD, where later ones have 112."], "first_starts_that_became_something_else_on_PET-MAD": {"CH3CH2C(CH3)NH2*": 1}, "formation_energy_eV": {"reaction": "4 CH4(g) + NH3(g) → CH3C(CH2)(CH3)NH2* + 4.5 H2(g)", "rev-vdW-DF2": 2.06, "r²SCAN+rVV10": 2.2, "optB88-vdW": 2.05, "RPBE": 4.08, "range": "2.03 eV, 78% of their mean size (0.15 eV without RPBE)", "signs": "agree"}, "in_rev-vdW-DF2": {"bonded": "C to 2 Ni; H to 1 Ni; N to 1 Ni", "bonds_to_the_slab_Å": {"C1–Ni(s)": [2.02, 2.2], "H3–Ni(s)": [1.79], "N13–Ni(s)": [2.01]}, "own_bonds_Å": {"C1–H3": 1.15, "C1–C4": 1.54, "C4–C5": 1.53, "C4–C9": 1.54, "C4–N13": 1.5}, "bader_charge_e": -0.15, "bader_charges_e": {"C1": -0.26, "C4": 0.33, "C5": 0.01, "C9": 0.01, "N13": -0.96}, "work_function_eV": {"clean": 5.33, "with_it": 3.88}, "d_band_centre_of_the_bonded_atoms_when_clean_eV": -1.46, "moment_of_the_cell_μB": {"clean": 41.45, "with_it": 40.78}, "largest_move_of_a_slab_atom_Å": 0.15, "wavenumbers_cm-1": "76 80 98 154 212 227 240 294 365 370 414 503 539 547 622 742 880 894 925 975 1009 1038 1056 1143 1189 1202 1281 1345 1364 1368 1411 1425 1444 1448 1564 2430 2878 2905 2929 2963 2994 3009 3014 3305 3375", "poses_and_their_eV_above_it_on_the_structures_mesh": [["C to 2 Ni; H to 1 Ni; N to 1 Ni", 0.0], ["C to 1 Ni; N to 1 Ni", 0.02]], "structure_Å": "C1 0.00 0.00 1.80; H2 0.36 -0.94 2.25; H3 -1.14 -0.16 1.82; C4 0.25 1.16 2.79; C5 1.73 1.29 3.16; H6 2.34 1.55 2.28; H7 1.87 2.06 3.93; H8 2.11 0.33 3.55; C9 -0.58 0.94 4.06; H10 -0.29 0.00 4.56; H11 -0.44 1.76 4.78; H12 -1.66 0.87 3.82; N13 -0.19 2.43 2.14; H14 -1.18 2.61 2.35; H15 0.33 3.23 2.51; Ni(s) -1.35 0.17 0.07; Ni(s) 1.09 0.15 0.11; Ni(s) -0.11 2.38 0.13"}, "run_times": ["a search for a fragment's poses with the learned potential PET-MAD (79 atoms): 645 s on 16 vCPUs (Intel Xeon).", "relaxations with a learned potential, and not DFT (79 atoms): 28 s on one shared H100.", "rev-vdW-DF2 relaxation of a slab, 4 runs (64 to 79 atoms): 78 to 287 s each on 16 vCPUs (AMD EPYC, Intel Xeon).", "rev-vdW-DF2 single point on a slab, with a search for lower electronic states, 4 runs (64 to 79 atoms): 123 to 237 s each on 16 vCPUs (AMD EPYC).", "r²SCAN+rVV10 single point on a slab, with a search for lower electronic states, 2 runs (64 to 79 atoms): 528 to 859 s each on 16 vCPUs (AMD EPYC).", "optB88-vdW single point on a slab, with a search for lower electronic states, 2 runs (64 to 79 atoms): 256 to 463 s each on 16 vCPUs (AMD EPYC, Intel Xeon).", "RPBE single point on a slab, with a search for lower electronic states, 2 runs (64 to 79 atoms): 115 to 187 s each on 16 vCPUs (AMD EPYC, Intel Xeon).", "rev-vdW-DF2 force constants of an adsorbate by finite differences in the DFT code, 3 runs (79 atoms): 708 to 2,409 s each on 16 vCPUs (AMD EPYC, Intel Xeon)."]}